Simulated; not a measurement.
{"formula": "TlCdMnCl5", "space_group": "C2/c", "property": "refractive index and optical absorption", "method": {"name": "r²SCAN+U+rVV10 by independent particles, moved to HSE06's gap, without excitons, local fields, phonons or spin–orbit coupling", "program": "dft", "known_error": "We have no test on magnets, and in our tests on 54 other crystals with direct gaps over 1.2 eV, it missed the refractive index measured below the gap by 3% on average."}, "notes": ["In a magnet one shift for all transitions is crude, and those within an ion's own shell, which colour many such crystals, are missing. If p, d or f levels of Tl form a band edge, spin–orbit coupling mixes them, which can brighten a weak or forbidden transition, though not one that parity forbids, and can shrink the spread between polarisations.", "The onsets share the error of HSE06's gap. In our tests on 44 magnetic insulators of 3d metals, HSE06 missed the measured gap, mostly an edge of absorption, by 0.7 eV on average, and was usually too wide.", "The remaining notes are on the crystal's structure and ground state.", "In our tests on five chlorides and bromides, the gap in r²SCAN with a U was up to 1.5 eV too narrow.", "r²SCAN+U+rVV10 can choose the wrong magnetic order, or give one to a crystal that really has none."], "values": {"refractive_index_at_long_wavelengths": 1.85, "electronic_permittivity": 3.41, "refractive_index_at_589_nm": 1.89, "refractive_index_at_589_nm_by_polarisation": {"at 26° from a": 1.87, "at 47° from c": 1.89, "along b": 1.9}, "birefringence_at_long_wavelengths": 0.027, "birefringence_at_589_nm": 0.029, "abbe_number": 30, "onset_of_direct_absorption_at_1_per_μm_eV": 4.69, "onset_above_band_gap_eV": 0.09, "onset_of_direct_absorption_at_10_per_μm_eV": 5.34, "direct_absorption_at_589_nm_per_μm": 0, "efficiency_of_an_ideal_solar_cell_0.5_μm_thick_by_direct_absorption_percent": 0.0}, "structure": {"cell": {"a": 8.628, "b": 11.829, "c": 9.249, "beta": 110.88}, "sites": [["Tl", "4e", 0, 0.3471, 0.25], ["Cd", "4a", 0, 0, 0], ["Mn", "4e", 0, 0.6816, 0.25], ["Cl", "4e", 0, 0.0841, 0.25], ["Cl", "8f", 0.1198, 0.2035, 0.6088], ["Cl", "8f", 0.1866, 0.4295, 0.9525]], "relaxed_in": "r²SCAN+U+rVV10 (U = 1.7 eV on Mn)", "starting_structure": "a calculated one from the Alexandria database"}, "ground_state": {"method": "r²SCAN+U+rVV10", "program": "dft", "energy_above_hull_meV_per_atom": 61, "magnetic_order": "antiferromagnetic"}, "notes_on_the_results": {"notes": ["Every transition is moved up by 0.66 eV, which makes the least direct gap 4.68 eV, as in HSE06. The band gap in HSE06 is 4.60 eV, and without phonons nothing is absorbed between the two.", "The transition across r²SCAN+U+rVV10's least direct gap is weak: its Kane energy 2|p|²/m is 0.02 eV, as a mean over polarisations. The first transition at that point whose mean Kane energy is 1 eV or more lies 1.43 eV higher.", "Some polarisation reaches 1 per μm at 4.68 eV, and at 4.92 eV all of them do, a spread of 0.24 eV. The first polarisation lies nearly perpendicular to the bc plane and the last at 6° from c, 79° apart.", "Up to 12 eV, the mean ε₂, smoothed by 0.1 eV, has peaks of 5.5 at 6.9 eV and 3.7 at 9.9 eV."]}, "run_times": {"this_property": ["HSE06 single point with band energies (32 atoms, 8 k-points, bands at 4 k-points, spin-polarised): 97 s on 32 vCPUs (Intel Xeon).", "r²SCAN+U+rVV10 single point with independent-particle optics (32 atoms, 48 k-points, 24-point k-mesh for the optics, 343 bands, k·p interpolation between the k-points, spin-polarised): 6.5 min on 16 vCPUs (Intel Xeon).", "r²SCAN+U+rVV10 single point with independent-particle optics (32 atoms, 48 k-points, 1 k-point for the optics, 97 empty bands, spin-polarised): 1.8 min on 16 vCPUs (Intel Xeon).", "Together these used 3.1 vCPU-hours."]}}